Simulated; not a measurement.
{"film": "amorphous In–Zn oxide (In:Zn = 1:2)", "defect": "an oxygen vacancy", "method": "Plane-wave PAW DFT in VASP 6.6.1, with the potentials In_d, Ga_d_GW, Zn, O and H, at 450 eV, in a periodic amorphous cell of about 72 metal atoms, made self-consistent at the one k-point (¼, ¼, ¼). Each run begins with a rough one in PBEsol, which in a charged cell gives a BRMIX warning, as it starts from neutral atoms. Every run is a single point at a structure that r²SCAN relaxed in our DFT code, in a cell that a learned potential had quenched. A defect's structure is a minimum from a search about one site. It needn't be the lowest there, nor its charge the stable one. The cell has one defect for about 100 O, and a uniform background cancels any charge. Its O are matched to the perfect film's by the least movement, which also names any vacant site, and a distance from the defect is from the nearest of that site and its H. r²SCAN and LAK are meta-GGAs, and HSE06 is a screened hybrid. A quadrupole coupling, as NMR sees it, is C_Q = eQV_zz/h, where V_zz is the largest principal value in size of the electric field gradient at the nucleus, with the atoms at rest and no spin. η is that tensor's asymmetry, from 0 to 1, and near 1 the sign of C_Q means little. Q is 2.85783 for ²H, −25.58 for ¹⁷O, 772 for ¹¹⁵In, 107 for ⁷¹Ga and 122 for ⁶⁷Zn, in mb (Pyykkö, Mol. Phys. 116, 1328, 2018), the last good to 8%. The cores are frozen, so their polarisation is left out. The atoms described are any H, any hydroxyl's O, the nearest metal to any H on metal and, where electrons are trapped, the nearby metal or pair of metals whose spheres gain most s electrons in r²SCAN. Beside an H, those must also match the metals that hold the electrons in our DFT code. If that leaves no O or no metal, the most changed one is added, which is that within 4 Å whose 1s level the defect moves most, up or down. In, Ga and Zn count as bonded to O within 2.65, 2.35 and 2.5 Å, and to H within 2.45, 2.2 and 2.25, and H to O within 1.3.", "film's_making": "The film is modelled by 7 cubic, periodic and stoichiometric cells of 156 atoms, with no surface and no hydrogen of their own. A learned potential cooled each from a melt, at 10 K/ps from 1,900 to 700 K, at no pressure. 1 more of this film's cells was dropped for beginning to crystallise. r²SCAN relaxed the cells to zero pressure, though a cube keeps a shear stress of about 1 GPa, and aged them: it put a vacancy (neutral, and +2) or a proton at each O, or a hydride beside each metal atom, relaxed, undid that and relaxed again, and kept any form that was over 0.04 eV lower with no O–O or metal–metal bond. A wider search can still find lower ones. A sputtered or ALD film isn't made so, and its structure may differ.", "known_errors": "Against PySCF's r²SCAN with all electrons in 11 small molecules, the gradients at In, Ga and Zn were on average 10 to 12% too small with the usual potentials, and 2 to 4% with semicore ones, which free the next s and p shells. With either they were about 4% too small at O, and 3% too large at H. In four cells of amorphous InGaZnO₄, semicore potentials raised In's by 10%, Ga's by 9% and Zn's by 4%. No value here is corrected for that. In five defects' cells with the usual potentials, a cutoff of 600 eV or four k-points moved an element's in r²SCAN by under 1% on average. No larger cell was tried, and no second code has repeated a film.", "lab_check": "Against seven measured couplings of Zn, Ga and O in crystalline oxides and hydroxides, r²SCAN's median miss was 20%, which misses our bar of 15%, LAK's 20% and HSE06's 18%. r²SCAN's were 20 to 26% too small at three Ga, 43% at the one Zn, and up to 17% too large at three O. With semicore potentials, which we tried afterwards, its median miss was 18%. We found none at In or H, or in a film.", "series": "Quadrupole couplings: oxygen vacancies in amorphous In–Zn oxide (In:Zn = 1:2)", "cell": {"name": "cell 7, site 103", "atoms_with_no_defect": "In24 Zn48 O84", "side_Å": 12.44, "film's_density_g/cm³": 6.17}, "charge": "0", "metals_about_the_vacant_site_in_the_perfect_film": "In3Zn2", "atoms_within_4_Å_of_the_defect_or_described_below,_by_their_numbers_in_this_cell,_xyz_in_Å": "the vacant site: 0.00 0.00 0.00; Zn 50: 1.31 -0.88 0.30; In 17: 0.15 0.23 -1.93; In 13: 0.18 2.27 0.71; Zn 39: -0.33 -0.72 2.29; In 10: -2.70 -0.28 -0.08; O 118: 0.28 1.15 2.48; O 133: 0.42 -2.31 1.53; O 109: 0.36 2.46 -1.39; O 142: -2.07 0.19 -1.96; O 87: -2.01 1.98 0.58; O 136: -2.27 -0.63 1.99; O 134: 2.35 2.13 0.38; O 126: -2.12 -2.36 -0.61; O 143: 2.76 -0.45 1.65; O 135: 2.60 -2.00 -0.57; O 74: -0.19 -1.51 -3.15; Zn 42: 2.43 1.92 -1.69; Zn 71: -1.02 -3.33 0.74; O 154: 2.24 0.24 -2.84; Zn 52: 2.20 0.96 2.85; Zn 51: -2.66 1.35 2.32", "about_this_form": ["In r²SCAN this form's highest filled level lies 0.3 to 0.7 eV under the conduction edge. ", "The film doesn't go back once this defect is undone, so its changes include a lasting rearrangement."], "nuclei": [{"nucleus": "¹⁷O of atom 143", "is": "the most changed O within 4 Å", "neighbours_(and_how_many_O_each_metal_has)": "Zn at 1.94 Å (4 O), Zn at 2.03 Å (3 O), In at 2.11 Å (5 O), Zn at 2.22 Å (5 O)", "from_the_defect_Å": 3.25, "in_the_perfect_film": "Zn at 2.01 Å (5 O), Zn at 2.03 Å (4 O), Zn at 2.12 Å (4 O), In at 2.13 Å (6 O)", "moved_from_there_Å": 0.36, "in_the_perfect_film_in_r²SCAN": {"C_Q_MHz": -1.6, "η": 0.47}, "C_Q_MHz": {"r²SCAN": -2.38, "LAK": -2.3, "HSE06": -2.54}, "η": {"r²SCAN": 0.75, "LAK": 0.68, "HSE06": 0.79}}, {"nucleus": "¹¹⁵In of atom 17", "is": "a metal with a share of the trapped electrons", "neighbours": "O at 2.15, 2.21, 2.28, 2.31 and 2.34 Å; nearest metal Zn at 2.74 Å", "from_the_defect_Å": 1.95, "in_the_perfect_film": "O at 2.13, 2.15, 2.17, 2.19, 2.20 and 2.23 Å; nearest metal Zn at 2.91 Å", "moved_from_there_Å": 0.27, "s_electrons_gained_in_r²SCAN": 0.1, "in_the_perfect_film_in_r²SCAN": {"C_Q_MHz": 80, "η": 0.57}, "C_Q_MHz": {"r²SCAN": -154, "LAK": -163, "HSE06": -169}, "η": {"r²SCAN": 0.26, "LAK": 0.19, "HSE06": 0.22}}, {"nucleus": "⁶⁷Zn of atom 50", "is": "a metal with a share of the trapped electrons", "neighbours": "O at 1.92, 2.03 and 2.09 Å; nearest metal Zn at 2.58 Å", "from_the_defect_Å": 1.6, "in_the_perfect_film": "O at 1.89, 1.95, 2.01 and 2.03 Å; nearest metal Zn at 2.53 Å", "moved_from_there_Å": 0.45, "s_electrons_gained_in_r²SCAN": 0.07, "in_the_perfect_film_in_r²SCAN": {"C_Q_MHz": -17.5, "η": 0.48}, "C_Q_MHz": {"r²SCAN": -13.0, "LAK": -14.3, "HSE06": -14.3}, "η": {"r²SCAN": 1.0, "LAK": 0.9, "HSE06": 0.91}}], "other_atoms_within_4_Å": {"columns": "the atom (and its neighbours), its distance from the defect in Å, C_Q in MHz in the perfect film in r²SCAN, the same here in r²SCAN, LAK and HSE06, and η here in r²SCAN", "rows": ["In 13 (5 O, was 6 O) 2.38 -174 225 222 234 0.91", "Zn 39 (4 O, was 5 O) 2.42 15.9 17.8 18.1 18.1 0.80", "In 10 (5 O, was 6 O) 2.71 -277 -295 -293 -313 0.86", "O 118 (In2Zn2) 2.75 1.46 1.63 1.55 1.68 0.81", "O 133 (Zn4) 2.81 2.69 -3.07 -2.92 -3.12 0.53", "O 109 (In2Zn2) 2.85 3.08 3.87 3.70 3.99 0.64", "O 142 (In2Zn) 2.85 -3.22 -3.34 -3.10 -3.60 0.78", "O 87 (In2Zn2) 2.88 2.86 3.43 3.29 3.54 0.30", "O 136 (InZn3) 3.09 -1.97 -1.80 -1.75 -1.90 0.81", "O 134 (In3Zn, was In3Zn2) 3.20 1.23 2.08 1.94 2.24 0.08", "O 126 (InZn3) 3.23 1.95 1.93 1.88 1.98 0.14", "O 135 (InZn3) 3.33 -1.00 -1.09 -1.04 -1.25 0.55", "O 74 (In2Zn2) 3.50 -1.31 -1.15 -1.18 -1.17 0.01", "Zn 42 (5 O) 3.53 -8.7 -7.5 -7.6 -7.9 0.74", "Zn 71 (4 O) 3.56 9.5 -8.9 -9.1 -9.3 0.89", "O 154 (InZn3) 3.62 -3.16 3.37 3.23 3.43 0.80", "Zn 52 (4 O, was 5 O) 3.73 -14.4 15.3 15.6 15.7 0.63", "Zn 51 (4 O) 3.78 -14.0 -13.7 -14.0 -14.4 0.41"]}, "run_times": ["r²SCAN ground state, with core levels and field gradients, in VASP, 2 runs (155 to 156 atoms): 571 to 590 s each on 16 vCPUs (AMD EPYC).", "LAK ground state, with core levels and field gradients, in VASP (155 atoms): 744 s on 16 vCPUs (AMD EPYC).", "HSE06 ground state, with core levels and field gradients, in VASP (155 atoms): 1,945 s on 16 vCPUs (AMD EPYC)."]}